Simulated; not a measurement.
{"formula": "SnGe2Si", "space_group": "I-42d", "property": "Seebeck coefficient against doping and temperature", "of": {"carriers": "electrons"}, "method": {"name": "Boltzmann equation at a constant relaxation time, on HSE06's bands with spin–orbit coupling, as our own script fitted them to its levels and r²SCAN's", "program": "The DFT code and BoltzTraP2 26.3.1", "known_error": "In our tests on 16 doped crystals with gaps under 1 eV in r²SCAN, it missed 66 measured coefficients by 20 μV/K in the median, and nine in ten by under 70."}, "notes": ["BoltzTraP2 interpolated the bands from 507 k-points that symmetry leaves distinct, and misses further points near the edges by about 3 meV.", "Each mass is that of one parabolic band with as many electrons and the same conductivity or Seebeck coefficient. Those are of the electrons alone, and count the undoped crystal's own among them.", "The values without an axis are for grains of all orientations side by side.", "While one sign of carrier conducts, the coefficient depends on how the relaxation time changes with energy, and not on its length. The second set of values has scattering in proportion to the density of states, which in doped crystals missed measurements by more, nearly always falling short, and sometimes had the wrong sign.", "Doping only moves the Fermi level in the static crystal's bands, which is crude at 10²¹ per cm³. Phonon drag and polarons are left out, and whether the crystal can be so doped or so heated isn't calculated."], "caution": "Some of these results are doubtful; see the notes after them.", "structure": {"cell": {"a": 5.837, "c": 11.575}, "sites": [["Sn", "4a", 0, 0, 0], ["Ge", "8d", 0.2837, 0.25, 0.125], ["Si", "4b", 0, 0, 0.5]], "relaxed_in": "r²SCAN", "starting_structure": "a calculated one from the Alexandria database"}, "values": {"net_doping_per_cm3": [1e+18, 1e+19, 1e+20, 1e+21], "seebeck_coefficient_microvolt_per_K": {"300 K": [-487, -293, -124, -42], "600 K": [-594, -397, -212, -82], "900 K": [-611, -462, -271, -116]}, "seebeck_coefficient_with_scattering_by_density_of_states_microvolt_per_K": {"300 K": [-401, -216, -69, -21], "600 K": [-509, -313, -135, -41], "900 K": [-481, -375, -190, -63]}, "seebeck_coefficient_by_axis_microvolt_per_K": {"a": {"300 K": [-480, -287, -120, -42], "600 K": [-588, -391, -207, -81], "900 K": [-612, -457, -267, -115]}, "c": {"300 K": [-515, -317, -137, -43], "600 K": [-614, -417, -228, -84], "900 K": [-606, -476, -283, -118]}}, "conductivity_over_relaxation_time_1e18_per_ohm_m_s": {"300 K": [0.13, 1.3, 14, 100], "600 K": [0.13, 1.3, 12, 100], "900 K": [0.13, 1.2, 11, 99]}, "conductivity_over_relaxation_time_by_axis_1e18_per_ohm_m_s": {"a": {"300 K": [0.16, 1.6, 16, 110], "600 K": [0.15, 1.5, 14, 110], "900 K": [0.14, 1.3, 13, 110]}, "c": {"300 K": [0.072, 0.75, 8.9, 84], "600 K": [0.085, 0.85, 8.8, 83], "900 K": [0.093, 0.85, 8.6, 80]}}, "undoped_seebeck_coefficient_microvolt_per_K": {"600 K": -245, "900 K": -173}, "undoped_seebeck_coefficient_with_scattering_by_density_of_states_microvolt_per_K": {"600 K": 161, "900 K": 115}, "undoped_seebeck_coefficient_by_axis_microvolt_per_K": {"a": {"600 K": -325, "900 K": -223}, "c": {"600 K": -31, "900 K": -48}}, "undoped_conductivity_over_relaxation_time_1e18_per_ohm_m_s": {"600 K": 0.0011, "900 K": 0.044}, "undoped_conductivity_over_relaxation_time_by_axis_1e18_per_ohm_m_s": {"a": {"600 K": 0.0012, "900 K": 0.047}, "c": {"600 K": 0.00087, "900 K": 0.037}}, "undoped_carriers_of_each_sign_per_cm3": {"600 K": 5000000000000000.0, "900 K": 2.2e+17}, "fermi_level_above_the_conduction_band_bottom_eV": {"300 K": [-0.07, 0.0, 0.09, 0.3], "600 K": [-0.21, -0.09, 0.05, 0.29], "900 K": [-0.37, -0.2, 0.0, 0.27]}, "conductivity_mass_in_electron_masses": {"300 K": [0.22, 0.21, 0.21, 0.27], "600 K": [0.22, 0.22, 0.23, 0.28], "900 K": [0.24, 0.24, 0.25, 0.29]}, "seebeck_mass_in_electron_masses": {"300 K": [0.95, 0.96, 1.0, 1.4], "600 K": [1.1, 1.1, 1.1, 1.4], "900 K": [1.2, 1.2, 1.2, 1.4]}, "highest_power_factor_over_relaxation_time_1e10_W_per_m_K2_s": {"300 K": 22, "600 K": 71, "900 K": 130}, "doping_at_that_power_factor_per_cm3": {"300 K": 4e+20, "600 K": 5e+20, "900 K": 8e+20}, "seebeck_coefficient_at_that_power_factor_microvolt_per_K": {"300 K": -71, "600 K": -110, "900 K": -126}, "with_a_coefficient_of_at_least_100_microvolt_per_K": {"highest_power_factor_over_relaxation_time_1e10_W_per_m_K2_s": {"300 K": 21}, "doping_at_that_power_factor_per_cm3": {"300 K": 2e+20}, "seebeck_coefficient_at_that_power_factor_microvolt_per_K": {"300 K": -100}}, "gap_of_these_bands_eV": 0.92}, "ground_state": {"method": "r²SCAN", "program": "dft", "energy_above_hull_meV_per_atom": 38, "magnetic_order": "none"}, "notes_on_the_results": {"notes": ["The bands are r²SCAN's, corrected by a fit to HSE06's own levels at 53 k-points. Near the edges the fit misses a point that is left out of it by about 8 meV, on average.", "The bands have a gap of 0.92 eV, against a gap of 0.59 eV in r²SCAN with spin–orbit coupling. HSE06 was made self-consistent on a thin k-mesh, which can widen a narrow gap by about 0.05 eV.", "Within 0.3 eV of their bottom, the conduction bands have minima at a point near k = (0, 0, 0.36) (2 valleys), at the zone-boundary point k = (0.5, 0.5, 0) (2 valleys, shared by 2 bands, 0.03 eV higher), at a point near k = (0.17, 0, 1) (4 valleys, 0.13 eV higher) and at Γ (one valley, 0.22 eV higher). Here k is in the reciprocal axes of the conventional cell. Valleys with a barrier of under 15 meV between them count as one.", "The undoped crystal's own electrons and holes change the coefficient by 10 μV/K or more up to 10¹⁸ per cm³ at 900 K, and the second set's often at heavier doping and lower temperature too. Those values hang on the gap, and on giving electrons and holes the same relaxation time.", "The undoped values hang on the gap, and the coefficient above all on the assumption that electrons and holes have the same relaxation time. At 600 and 900 K the two sets disagree even in its sign, so the bands alone don't settle it. At 600 K they hold only for a perfect crystal, since a real one's defects can outnumber so few carriers. At 300 K the gap is too wide for the sums to give them.", "The highest power factor is sought among the dopings of 10¹⁷ to 10²¹ per cm³ that give the coefficient the carriers' own sign, and leave the Fermi level within 0.5 eV of the gap. At 300 K its coefficient is under 100 μV/K in size, so the carriers' own conduction of heat would leave a poor thermoelectric.", "The remaining notes are on the crystal's structure and ground state.", "At its size, the gap in r²SCAN is typically 20 to 40% too narrow, by our tests, and can be under half the real one."]}, "run_times": {"this_property": ["r²SCAN+SOC single point with band energies, 9 runs (8 atoms, 5×5×5 k-mesh): from 9 s (bands at 5 k-points) to 29 s (bands at 110 k-points) on 16 vCPUs (AMD EPYC), summing to 3.0 min.", "Gaussian-process model of a hybrid's correction to the bands, 3 runs: 2 to 3 s each on 4 vCPUs (AMD EPYC), summing to 8 s.", "HSE06+SOC single point with band energies, 2 runs (8 atoms, 16 k-points, light settings): 2.4 min (bands at 20 k-points) and 3.0 min (bands at 28 k-points) on 16 vCPUs (AMD EPYC).", "BoltzTraP2, band interpolation and Boltzmann transport (8 atoms, 18 bands, 507 irreducible k-points): 16 s on 4 vCPUs (AMD EPYC).", "BoltzTraP2, band interpolation and search for valleys (8 atoms, 18 bands, 507 irreducible k-points): 20 s on 4 vCPUs (AMD EPYC).", "Together these used 2.3 vCPU-hours."]}}